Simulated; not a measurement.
{"formula": "C14H14S2", "space_group": "P2_1/c", "property": "relaxed structure and formation energy", "method": {"name": "r²SCAN+rVV10", "program": "dft", "known_error": "On molecular and organic crystals with hydrogen in our tests, none with a Hubbard U, it put 14 formation energies 0.1 eV per atom below their measured enthalpies, and made volumes 5% too small, on average. Its competing phases and elements may have used any of our builds. Put on one zero, their energies agreed within 0.13 meV per atom in nine of ten, but about one magnetic run in fifty ended in another state."}, "notes": ["A learned potential took the relaxation's first steps, and DFT finished it. No distortion of lower symmetry was looked for, except any that an order of spins or orbitals brings, so the crystal may be unstable against one.", "The hull is built from a list of measured and predicted phases of these elements, in the same method. Most of those were relaxed by a learned potential and then loosely by DFT, which in a few left the potential's cell as it was.", "The formation energy leaves out zero-point energy, which matters with so much hydrogen.", "The cohesive energy is relative to free atoms, and not to free molecules.", "An organic compound can lie far above the hull and still keep, since its bonds change only over high barriers.", "The groups are judged by their atoms' distances, and leave out bonds to metals.", "A label such as C1 counts that element's sites, in the structure's order.", "The formation energy is relative to graphite, H₂ molecules and orthorhombic S₈.", "Our list of phases has no other structure of this formula, so none was compared.", "In a crystal of molecules, the gap in r²SCAN+rVV10 was typically 35 to 45% narrower than by G₀W₀ in our tests."], "values": {"formation_energy_eV_per_atom": -0.015, "energy_above_hull_meV_per_atom": 135, "cohesive_energy_eV_per_atom": 4.91, "band_gap_eV": 3.47, "gap_is_direct": true, "least_direct_gap_eV": 3.47, "density_g_per_cm3": 1.41, "volume_Å3_per_atom": 9.66, "magnetic_order": "none", "covalent_groups_of_non_metals_per_formula_unit": {"C14H14S2": 1}, "dimensions_of_bonding": 0, "is_polar": false, "nearest_neighbours_Å": {"C–H": 1.08, "C–C": 1.39, "C–S": 1.76}, "neighbours": {"C1, C2, C4, C6 and C7": "1 H at 1.08 to 1.09 Å and 2 C at 1.39 to 1.40 Å (C–C–C 119 to 121°)", "C3": "2 H at 1.09 Å (108° apart), 1 C at 1.52 Å and 1 S at 1.81 Å (C–C–S 113°)", "C5": "2 C at 1.40 Å (120° apart) and 1 S at 1.76 Å", "H1, H2, H3, H4, H5, H6 and H7": "1 C at 1.08 to 1.09 Å", "S": "2 C at 1.76 and 1.81 Å (104° apart)"}, "lowest_mixture_of_other_formulas": [{"formula": "CH4", "space_group": "I-43m", "share_of_atoms": 0.583, "formation_energy_eV_per_atom": -0.258, "structure_is_from": "the Materials Project"}, {"formula": "C", "share_of_atoms": 0.35}, {"formula": "S", "share_of_atoms": 0.067}], "energy_above_that_mixture_meV_per_atom": 135}, "structure": {"cell": {"a": 5.81, "b": 7.243, "c": 13.881, "beta": 97.09}, "sites": [["C", "4e", 0.0387, 0.0384, 0.3309], ["C", "4e", 0.0685, 0.0287, 0.233], ["C", "4e", 0.1092, 0.0567, 0.0139], ["C", "4e", 0.206, 0.5311, 0.9017], ["C", "4e", 0.2692, 0.5515, 0.7056], ["C", "4e", 0.4053, 0.6122, 0.8742], ["C", "4e", 0.4372, 0.6227, 0.777], ["H", "4e", 0.0653, 0.5852, 0.3202], ["H", "4e", 0.0716, 0.1816, 0.0532], ["H", "4e", 0.1177, 0.6014, 0.1488], ["H", "4e", 0.1866, 0.0993, 0.9496], ["H", "4e", 0.1826, 0.5241, 0.9779], ["H", "4e", 0.4067, 0.1851, 0.7441], ["H", "4e", 0.4644, 0.1682, 0.571], ["S", "4e", 0.3357, 0.5723, 0.5857]], "relaxed_in": "r²SCAN+rVV10", "before_relaxation": {"source": "a measured one from the Crystallography Open Database", "space_group": "P2_1/c", "cell": {"a": 5.865, "b": 7.564, "c": 14.047, "beta": 97.6}, "sites": [["C", "4e", 0.0499, 0.0404, 0.3293], ["C", "4e", 0.0756, 0.0306, 0.2325], ["C", "4e", 0.1099, 0.0522, 0.0133], ["C", "4e", 0.21, 0.5336, 0.8982], ["C", "4e", 0.2672, 0.5535, 0.7049], ["C", "4e", 0.3995, 0.6185, 0.8706], ["C", "4e", 0.4286, 0.6287, 0.7748], ["H", "4e", 0.0358, 0.5806, 0.314], ["H", "4e", 0.0756, 0.1582, 0.0489], ["H", "4e", 0.0788, 0.5985, 0.152], ["H", "4e", 0.1685, 0.0905, 0.9545], ["H", "4e", 0.1908, 0.5265, 0.9634], ["H", "4e", 0.4421, 0.1866, 0.7433], ["H", "4e", 0.4908, 0.1697, 0.5826], ["S", "4e", 0.3302, 0.575, 0.5858]]}}, "measured": ["Measured at 220 K: a = 5.865 Å, b = 7.564 Å, c = 14.047 Å and β = 97.60° (Awaleh et al., Acta Crystallographica E, 2005; COD 2206484). The relaxed volume is 6.2% smaller. In the measured cell, the relaxed fractional coordinates put every atom but H within 0.08 Å of its measured place, and every H within 0.24 Å. A measured place of H is often rough, above all where it was found with X-rays, which hardly see H and put it too near the atom that it is bonded to."], "notes_on_the_results": {"notes": ["Its volume ends 6% smaller than in the measured structure from which it began. The calculation leaves out thermal and zero-point expansion.", "The strongest bonds, judged by their lengths, form separate C₁₄H₁₄S₂ groups, and the shortest contact between those is H–H at 2.31 Å. Between atoms other than H it is S–S at 3.40 Å.", "No moments survive from a start with parallel spins.", "The band gap is direct, at the zone-boundary point k = (0.5, 0, 0). Here k is in the reciprocal axes of the conventional cell."]}, "run_times": {"relaxation_and_ground_state": ["The learned potential PET-MAD, first guess at the structure, which DFT may not use (60 atoms): 21 s on 4 vCPUs (AMD EPYC).", "r²SCAN+rVV10 single point (60 atoms, 16 k-points, spin-polarised): 17 s on 16 vCPUs (Intel Xeon).", "r²SCAN+rVV10 relaxation, 3 runs (60 atoms): from 6 s (16 k-points, 2 steps) to 27 s (16 k-points, 11 steps) on 16 vCPUs, summing to 42 s.", "r²SCAN+rVV10 single point with band energies, 3 runs (60 atoms, 16 k-points): from 6 s (bands at 17 k-points) to 11 s (bands at 56 k-points) on 16 vCPUs (AMD EPYC), summing to 24 s.", "Together these used 24 vCPU-minutes."]}}